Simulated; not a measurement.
{"formula": "MnRuIr6", "space_group": "P-6m2", "property": "Mössbauer parameters", "of": {"nucleus": "193Ir"}, "method": {"name": "r²SCAN", "program": "dft", "known_error": "These runs use the DFT code's usual PAW data, as the ground state did."}, "notes": ["The hyperfine field rests on the calculated magnetic order, leaves out its orbital and dipolar parts, which can be as large, and isn't given as a value. It has hardly been tested at this nucleus, and may be several times off.", "Spin–orbit coupling is left out, which can move the gradients at and beside Ir. In our tests it moved some heavy elements' by next to nothing, and Bi's in Bi₂Se₃ by over half.", "The gradients are those of the magnetic state, whose order, uneven filling of the orbitals or slight distortion can give a site a gradient or an asymmetry that the structure's symmetry forbids.", "A range runs over a site's atoms, which the magnetic state makes differ.", "The line was fitted to shifts from −2.26 to +0.26 mm/s, so one outside that range may be further off.", "The remaining notes are on the crystal's structure and ground state.", "r²SCAN can give a metal moments that are too large, or that the real one lacks, and can choose the wrong order."], "caution": "Some of these results are doubtful; see the notes after them.", "structure": {"cell": {"a": 5.45, "c": 4.354}, "sites": [["Mn", "1a", 0, 0, 0], ["Ru", "1d", "1/3", "2/3", 0.5], ["Ir", "3j", 0.4979, 0.5021, 0], ["Ir", "3k", 0.8332, 0.1668, 0.5]], "relaxed_in": "r²SCAN", "starting_structure": "a calculated one from the Open Quantum Materials Database"}, "values": {"sites": {"Ir1": {"isomer_shift_mm_per_s": 0.34, "quadrupole_splitting_mm_per_s": {"from": -0.42, "to": 0.07}, "Vzz_1e21_V_per_m2": {"from": -2.7, "to": 0.47}, "asymmetry": {"from": 0.28, "to": 0.39}, "contact_hyperfine_field_T": null}, "Ir2": {"isomer_shift_mm_per_s": 0.31, "quadrupole_splitting_mm_per_s": {"from": 0.15, "to": 0.21}, "Vzz_1e21_V_per_m2": {"from": 0.96, "to": 1.35}, "asymmetry": {"from": 0.07, "to": 0.54}, "Vzz_axis": "at right angles to c (towards a neighbouring Ru)", "contact_hyperfine_field_T": null}}, "mean_isomer_shift_mm_per_s": 0.33}, "ground_state": {"method": "r²SCAN", "program": "dft", "energy_above_hull_meV_per_atom": 19, "magnetic_order": "antiferromagnetic"}, "notes_on_the_results": {"notes": ["The parameters are for atoms at rest. Velocities are for the γ ray of 73 keV. The splitting has the sign of eQVzz, for the ground level's tabulated quadrupole moment Q of +751 mb (Stone, IAEA, INDC(NDS)-0833, 2021). A site's number counts its element's sites in the structure's order.", "At Ir1 the calculation gives a contact hyperfine field of size 2.1 to 22.9 T.", "At Ir2, a coarser mesh of k-points changes the quadrupole splitting by 0.04 mm/s.", "At Ir2 the calculation gives a contact hyperfine field of size 22.0 to 26.0 T.", "By Löwdin's projections in the DFT code, Ir1's d orbitals hold 7.88 electrons, and dxy + dx²−y² − (dxz + dyz)/2 − dz² is −0.15, with z along the axis of Vzz; Ir2's d orbitals hold 7.89 electrons, and dxy + dx²−y² − (dxz + dyz)/2 − dz² is +0.05, with z along the axis of Vzz. These counts move charge from anions to cations, so they compare only between sites with like neighbours, and to about 0.03 electron. A positive imbalance makes Vzz more positive, but uneven p orbitals, which aren't counted, often outweigh it.", "The isomer shift is against Ir metal, from the density at the nucleus by a straight line that is fitted to the measured shifts of 7 sites. So few sites make the known error itself unsure, and five of them are complex ions, which we calculated in salts of our own choice.", "The remaining notes are on the crystal's structure and ground state.", "A non-collinear magnetic order, of which none was calculated, is likely to be lower."]}, "run_times": {"this_property": ["r²SCAN single point with electric field gradients (16 atoms, 880 k-points, spin-polarised): 3.5 min on 16 vCPUs (Intel Xeon).", "r²SCAN single point with electric field gradients on a coarser k-mesh as a check (16 atoms, 392 k-points, spin-polarised): 62 s on 16 vCPUs (Intel Xeon).", "r²SCAN single point (16 atoms, 392 k-points, spin-polarised): 55 s on 16 vCPUs (AMD EPYC).", "Together these used 88 vCPU-minutes."]}}